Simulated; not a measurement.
{"formula": "UO2(H2PO2)2·H2O", "space_group": "P2_1/c", "property": "relaxed structure and formation energy", "method": {"name": "r²SCAN+rVV10", "program": "dft", "known_error": "On molecular and organic crystals with hydrogen in our tests, none with a Hubbard U, it put 14 formation energies 0.1 eV per atom below their measured enthalpies, and made volumes 5% too small, on average. Its competing phases and elements may have used any of our builds. Put on one zero, their energies agreed within 0.13 meV per atom in nine of ten, but about one magnetic run in fifty ended in another state."}, "notes": ["The values with spin–orbit coupling rest on a further run, with no atom moved. All the others leave it out. With Pa to Cm we haven't tested the coupling's effect on the formation energy against measurement, and it can differ much between functionals and between programs.", "The hull is built from a list of measured and predicted phases of these elements, in the same method. Most of those were relaxed by a learned potential and then loosely by DFT, which in a few left the potential's cell as it was.", "In our tests the cohesive energies of Th to Cm missed by up to 1 eV per atom.", "The formation energy leaves out zero-point energy, which matters with so much hydrogen.", "A label such as H1 counts that element's sites, in the structure's order.", "Our list of phases has no other structure of this formula, so none was compared.", "Uranium has no stable isotope, so this crystal is radioactive.", "Where empty 5f levels set the gap, that in r²SCAN+rVV10 can be far narrower than a hybrid functional's, and we haven't tested it against measurement.", "With spin–orbit coupling a gap in r²SCAN+rVV10 is usually too narrow, so it needn't be nearer the real one than the gap without."], "caution": "Some of these results are doubtful; see the notes after them.", "structure": {"cell": {"a": 7.597, "b": 9.193, "c": 12.92, "beta": 123.81}, "sites": [["U", "4e", 0.2234, 0.2269, 0.4344], ["H", "4e", 0.1368, -0.0053, 0.2344], ["H", "4e", 0.1966, 0.7341, 0.909], ["H", "4e", 0.1753, 0.1438, 0.1881], ["H", "4e", 0.2675, 0.6431, 0.0881], ["H", "4e", 0.2942, 0.5885, 0.31], ["H", "4e", 0.4826, 0.01, 0.7419], ["P", "4e", 0.1091, 0.6507, 0.96], ["P", "4e", 0.4626, 0.0072, 0.8436], ["O", "4e", 0.0195, 0.6869, 0.6842], ["O", "4e", 0.0587, 0.0015, 0.4044], ["O", "4e", 0.0826, 0.2321, 0.5603], ["O", "4e", 0.2042, 0.0899, 0.2615], ["O", "4e", 0.3345, 0.0539, 0.0436], ["O", "4e", 0.4076, 0.1596, 0.8613], ["O", "4e", 0.4631, 0.1446, 0.5554]], "relaxed_in": "r²SCAN+rVV10", "before_relaxation": {"source": "a calculated one from the Materials Project", "space_group": "P2_1/c", "cell": {"a": 7.774, "b": 9.393, "c": 13.349, "beta": 123.4}, "sites": [["U", "4e", 0.2247, 0.2342, 0.4438], ["H", "4e", 0.1547, 0.0116, 0.2429], ["H", "4e", 0.1788, 0.7248, 0.8952], ["H", "4e", 0.1822, 0.1656, 0.2023], ["H", "4e", 0.2624, 0.6437, 0.076], ["H", "4e", 0.3078, 0.5839, 0.2877], ["H", "4e", 0.4973, 0.0605, 0.7482], ["P", "4e", 0.1043, 0.6433, 0.9522], ["P", "4e", 0.4736, 0.0143, 0.8409], ["O", "4e", 0.0138, 0.6777, 0.6704], ["O", "4e", 0.0646, 0.0097, 0.4046], ["O", "4e", 0.0862, 0.2208, 0.5684], ["O", "4e", 0.2194, 0.1055, 0.2726], ["O", "4e", 0.3291, 0.0615, 0.0637], ["O", "4e", 0.4127, 0.1432, 0.8844], ["O", "4e", 0.4617, 0.1485, 0.5574]]}}, "values": {"formation_energy_eV_per_atom": -1.649, "energy_above_hull_meV_per_atom": 123, "cohesive_energy_eV_per_atom": 4.59, "band_gap_eV": 2.84, "gap_is_direct": true, "least_direct_gap_eV": 2.84, "density_g_per_cm3": 3.7, "volume_Å3_per_atom": 11.72, "magnetic_order": "none", "formation_energy_with_spin_orbit_eV_per_atom": -1.656, "band_gap_with_spin_orbit_eV": 2.57, "least_direct_gap_with_spin_orbit_eV": 2.57, "dimensions_of_bonding": 1, "is_polar": false, "nearest_neighbours_Å": {"H–O": 0.97, "H–P": 1.4, "P–O": 1.52, "U–O": 1.78}, "neighbours": {"U": "7 O (2 at 1.78 to 1.80 and 5 at 2.33 to 2.50 Å, the nearest two 178° apart) [distorted UO₇ pentagonal bipyramid]", "H1 and H3": "1 O at 0.97 to 0.98 Å, facing 1 O at 1.80 to 1.83 Å (O–H···O 166 to 178°)", "H2, H4, H5 and H6": "1 P at 1.40 to 1.41 Å", "P1 and P2": "2 H at 1.40 to 1.41 Å and 2 O at 1.52 Å (O–P–O 114°)", "O1 and O7": "1 U at 1.78 to 1.80 Å", "O2, O3, O5 and O6": "1 P at 1.52 Å and 1 U at 2.33 to 2.39 Å", "O4": "2 H at 0.97 and 0.98 Å (108° apart) and 1 U at 2.50 Å"}, "lowest_mixture_of_other_formulas": [{"formula": "UP2O7", "space_group": "Pna2_1", "share_of_atoms": 0.625, "formation_energy_eV_per_atom": -2.833, "structure_is_from": "the Materials Project"}, {"formula": "H2", "space_group": "I4/mmm", "share_of_atoms": 0.375, "formation_energy_eV_per_atom": -0.004, "structure_is_from": "the Materials Project"}], "energy_above_that_mixture_meV_per_atom": 123}, "notes_on_the_results": {"notes": ["DFT reaches this structure both by itself and after a learned potential has taken the relaxation's first steps. No distortion of lower symmetry was looked for, except any that an order of spins or orbitals brings, so the crystal may be unstable against one.", "The strongest bonds, judged by their lengths, form chains, and the shortest contact between those is H–O at 1.80 Å. Between atoms other than H it is O–O at 2.76 Å.", "The formation energy is relative to α-U, H₂ molecules, black P (measured enthalpies usually start from red P or else from white P, which lies higher) and O₂ molecules.", "No moments survive from a start with parallel spins.", "The band gap is direct, at Γ. The conduction bands are as low at the zone-boundary point k = (0.5, 0, 0), to within 0.01 eV. Here k is in the reciprocal axes of the conventional cell.", "Its band edges weren't searched for again with spin–orbit coupling, so its gap with that may be too wide."]}, "run_times": {"relaxation_and_ground_state": ["The learned potential PET-OMat, first guess at the structure, which DFT may not use (64 atoms): 21 s on 4 vCPUs (AMD EPYC).", "r²SCAN+rVV10 single point, 3 runs (64 atoms, 12 k-points): from 11 s to 21 s (spin-polarised) on 16 vCPUs, summing to 50 s.", "r²SCAN+rVV10 relaxation, 3 runs (64 atoms): from 95 s (48 k-points, 2 steps) to 5.2 min (12 k-points, 15 steps) on 16 vCPUs (AMD EPYC), summing to 12 min.", "r²SCAN+rVV10 single point with band energies, 2 runs (64 atoms, 12 k-points): 17 s (bands at 20 k-points) and 36 s (bands at 60 k-points) on 16 vCPUs (AMD EPYC).", "r²SCAN+rVV10+SOC single point with band energies (64 atoms, 12 k-points, bands at 14 k-points): 45 s on 16 vCPUs (AMD EPYC).", "Together these used 3.8 vCPU-hours."]}}